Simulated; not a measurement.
{"formula": "Bi2Ge3Se6", "space_group": "R3m", "property": "relaxed structure and formation energy", "method": {"name": "r²SCAN+rVV10", "program": "dft", "known_error": "On layered crystals in our tests, it missed measured formation enthalpies by 0.08 eV per atom and volumes by 1.9% on average. Its competing phases and elements may have used any of our builds. Put on one zero, their energies agreed within 0.13 meV per atom in nine of ten, but about one magnetic run in fifty ended in another state."}, "notes": ["A learned potential took the relaxation's first steps, and DFT finished it. No distortion of lower symmetry was looked for, except any that an order of spins or orbitals brings, so the crystal may be unstable against one.", "The values with spin–orbit coupling rest on a further run, with no atom moved. All the others leave it out. In our tests on four compounds of Pb, formation energies lay 0.12 eV per atom below measured enthalpies on average without the coupling, and 0.03 below with it.", "The hull is built from a list of measured and predicted phases of these elements, in the same method. Most of those were relaxed by a learned potential and then loosely by DFT, which in a few left the potential's cell as it was.", "Without spin–orbit coupling, which lowers free atoms of Tl, Pb, Bi and Po, the cohesive energy is too high.", "The states at the Fermi level are averaged over about 0.1 eV.", "A label such as Bi1 counts that element's sites, in the structure's order.", "The formation energy is relative to rhombohedral Bi, diamond Ge and trigonal Se.", "Our list of phases has no other structure of this formula, so none was compared."], "structure": {"cell": {"a": 3.968, "c": 62.151}, "sites": [["Bi", "3a", 0, 0, 0], ["Bi", "3a", 0, 0, 0.2685], ["Ge", "3a", 0, 0, 0.4526], ["Ge", "3a", 0, 0, 0.5388], ["Ge", "3a", 0, 0, 0.7291], ["Se", "3a", 0, 0, 0.0832], ["Se", "3a", 0, 0, 0.1852], ["Se", "3a", 0, 0, 0.3606], ["Se", "3a", 0, 0, 0.6346], ["Se", "3a", 0, 0, 0.8063], ["Se", "3a", 0, 0, 0.9083]], "relaxed_in": "r²SCAN+rVV10", "before_relaxation": {"source": "a calculated one from the Alexandria database", "space_group": "R3m", "cell": {"a": 4.027, "c": 63.433}, "sites": [["Bi", "3a", 0, 0, 0], ["Bi", "3a", 0, 0, 0.2698], ["Ge", "3a", 0, 0, 0.4515], ["Ge", "3a", 0, 0, 0.5407], ["Ge", "3a", 0, 0, 0.7284], ["Se", "3a", 0, 0, 0.0822], ["Se", "3a", 0, 0, 0.1873], ["Se", "3a", 0, 0, 0.3601], ["Se", "3a", 0, 0, 0.6353], ["Se", "3a", 0, 0, 0.8049], ["Se", "3a", 0, 0, 0.9101]]}}, "values": {"formation_energy_eV_per_atom": -0.254, "energy_above_hull_meV_per_atom": 78, "cohesive_energy_eV_per_atom": 3.3, "band_gap_eV": 0.0, "states_at_fermi_level_per_eV_per_atom": 0.16, "unenhanced_sommerfeld_coefficient_mJ_per_K2_per_mol_of_atoms": 0.38, "density_g_per_cm3": 6.52, "volume_Å3_per_atom": 25.68, "magnetic_order": "none", "formation_energy_with_spin_orbit_eV_per_atom": -0.218, "band_gap_with_spin_orbit_eV": 0.0, "states_at_fermi_level_with_spin_orbit_per_eV_per_atom": 0.19, "dimensions_of_bonding": 2, "is_polar": true, "nearest_neighbours_Å": {"Ge–Se": 2.61, "Bi–Se": 2.84}, "neighbours": {"Bi1 and Bi2": "6 Se at 2.84 to 3.07 Å [BiSe₆ octahedron, angles 81 to 95°]", "Ge1, Ge2 and Ge3": "6 Se (3 at 2.61 to 2.63 and 3 at 3.17 to 3.21 Å) [GeSe₃ trigonal pyramid]", "Se1": "6 Ge (3 at 2.63 and 3 at 3.21 Å)", "Se2 and Se5": "3 Ge at 2.61 to 2.62 Å", "Se3 and Se6": "3 Bi at 2.84 to 2.85 Å and 3 Ge at 3.17 to 3.21 Å", "Se4": "6 Bi (3 at 3.04 and 3 at 3.07 Å)"}, "shortest_distances_of_other_pairs_Å": {"Bi–Bi": 3.97, "Ge–Ge": 3.97}, "lowest_mixture_of_other_formulas": [{"formula": "GeSe", "space_group": "R-3m", "share_of_atoms": 0.545, "formation_energy_eV_per_atom": -0.242, "structure_is_from": "Alexandria"}, {"formula": "Bi2Se3", "space_group": "R-3m", "share_of_atoms": 0.455, "formation_energy_eV_per_atom": -0.439, "structure_is_from": "the Materials Project"}], "energy_above_that_mixture_meV_per_atom": 78}, "notes_on_the_results": {"notes": ["Through its 6 Se, each Bi shares edges with 9 Bi and 3 Ge, and corners with 3 Bi (Bi–Se–Bi 179°) and 3 Ge. Through its 6 Se, Ge1 shares edges with 9 Ge, and corners with 3 Ge (Ge–Se–Ge 165°). Through its 6 Se, Ge2 shares edges with 3 Bi and 6 Ge, and corners with 3 Bi. Through its 6 Se, Ge3 shares edges with 3 Bi and 9 Ge, and corners with 3 Bi and 3 Ge (Ge–Se–Ge 165°).", "The strongest bonds, judged by their lengths, form layers, and the shortest contact between those is Ge–Se at 3.21 Å.", "The GeSe in the mixture lies 29 meV per atom below a measured form, which is in space group Pnma (COD 1528768).", "No moments survive from a start with parallel spins.", "It has no gap, as the valence and conduction bands overlap, by at least 0.42 eV.", "With spin–orbit coupling it has no gap, as the valence and conduction bands overlap by at least 0.14 eV. Without it there is none, as they overlap by at least 0.42 eV. The two overlaps come from different k-points, so a change in them needn't all be the coupling's."]}, "run_times": {"relaxation_and_ground_state": ["The learned potential PET-MAD, first guess at the structure, which DFT may not use (11 atoms): 12 s on 4 vCPUs (Intel Xeon).", "r²SCAN+rVV10 single point, 2 runs (11 atoms): 18 s (49 k-points, spin-polarised) and 20 s (169 k-points, light settings) on 4 vCPUs (Intel Xeon 6975P-C).", "r²SCAN+rVV10 single point (11 atoms, 169 k-points, spin-polarised, light settings): 8 s on 16 vCPUs (AMD EPYC).", "r²SCAN+rVV10 relaxation (11 atoms, 169 k-points, 9 steps): 2.6 min on 4 vCPUs (Intel Xeon Platinum 8375C).", "r²SCAN+rVV10 relaxation (11 atoms, 361 k-points, 2 steps): 12 s on 16 vCPUs (AMD EPYC).", "r²SCAN+rVV10 single point with band energies, 3 runs (11 atoms, 196 k-points): from 14 s (bands at 19 k-points) to 27 s (bands at 268 k-points) on 16 vCPUs (AMD EPYC), summing to 60 s.", "r²SCAN+rVV10 single point with density of states (11 atoms, 100 k-points, 800-point k-mesh for the density of states): 16 s on 16 vCPUs (AMD EPYC).", "r²SCAN+rVV10+SOC single point with density of states (11 atoms, 100 k-points, 800-point k-mesh for the density of states): 40 s on 16 vCPUs (AMD EPYC).", "r²SCAN+rVV10+SOC single point with band energies (11 atoms, 100 k-points, bands at 11 k-points): 15 s on 16 vCPUs (AMD EPYC).", "Together these used 54 vCPU-minutes."]}}